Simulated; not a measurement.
{"formula": "Li4MnSi2O7", "space_group": "Cc", "property": "band gap", "method": {"name": "HSE06, without phonons or spin–orbit coupling", "program": "dft"}, "notes": ["The least direct gap is taken within one spin.", "Excitations within a partly filled d shell can absorb light far below this gap.", "Coordinates of k are in the reciprocal axes of the conventional cell.", "The remaining notes are on the crystal's structure and ground state.", "r²SCAN+U can choose the wrong magnetic order, or give one to a crystal that really has none."], "caution": "The crystal's structure or ground state is in some doubt; see the notes after the results.", "values": {"band_gap_eV": 5.06, "gap_type": "indirect", "valence_top_at": "zone-boundary point k = (1, 0, 0)", "conduction_bottom_at": "Γ", "least_direct_gap_eV": 5.15, "least_direct_gap_at": "Γ", "sizes_of_the_largest_moments_within_atomic_spheres_μB": {"Mn": 4.05}}, "structure": {"cell": {"a": 13.293, "b": 5.417, "c": 8.017, "beta": 95.31}, "sites": [["Li", "4a", 0, 0.1466, 0], ["Li", "4a", 0.0698, 0.3232, 0.3526], ["Li", "4a", 0.198, 0.3414, 0.0701], ["Li", "4a", 0.2711, 0.1896, 0.4238], ["Mn", "4a", 0.4255, 0.1589, 0.1469], ["Si", "4a", 0.1417, 0.17, 0.7103], ["Si", "4a", 0.3503, 0.3365, 0.775], ["O", "4a", 0.0551, 0.3122, 0.8073], ["O", "4a", 0.1135, 0.1156, 0.1764], ["O", "4a", 0.1651, 0.3159, 0.5435], ["O", "4a", 0.2504, 0.1857, 0.8427], ["O", "4a", 0.3183, 0.3777, 0.2403], ["O", "4a", 0.3831, 0.1986, 0.6075], ["O", "4a", 0.4424, 0.316, 0.9219]], "relaxed_in": "r²SCAN+U (U = 1.7 eV on Mn)", "starting_structure": "a calculated one from the Materials Project"}, "ground_state": {"method": "r²SCAN+U", "program": "dft", "energy_above_hull_meV_per_atom": 13, "band_gap_eV": 4.03, "magnetic_order": "ferromagnetic", "kind_of_order_is_decided_in_this_method": false}, "notes_on_the_results": {"notes": ["Both edges belong to the majority spin.", "The remaining notes are on the crystal's structure and ground state.", "The magnetic order is undecided, since the lowest states are too close to rank with confidence.", "The gap depends on the order: in r²SCAN+U and on the same k-points, another state, with opposed spins and no net moment, has a gap that is 0.27 eV wider."], "on_the_method": {"known_error": "We have no test on such salts of divalent manganese, and in our tests on ten ionic halides without moments, to which it gave 4 to 6 eV, HSE06 was 1.1 to 2.6 eV narrower than the measured band gap."}}, "run_times": {"this_property": ["HSE06 single point with band energies (28 atoms, 30 k-points, bands at 4 k-points, spin-polarised): 67 s on 16 vCPUs (Intel Xeon)."]}}